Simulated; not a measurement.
{"formula": "CaAgP", "space_group": "F-43m", "property": "band gap", "method": {"name": "HSE06, without phonons or spin–orbit coupling, but for the values that name the coupling", "program": "dft", "known_error": "In our tests on 80 compounds of Cu or Ag, HSE06 missed the measured gap by 0.35 eV on average, and was usually too narrow."}, "values": {"band_gap_eV": 1.36, "gap_type": "direct", "valence_top_at": "Γ", "conduction_bottom_at": "Γ", "least_direct_gap_eV": 1.36, "band_gap_with_spin_orbit_eV": 1.31}, "structure": {"cell": {"a": 6.447}, "sites": [["Ca", "4a", 0, 0, 0], ["Ag", "4b", 0.5, 0.5, 0.5], ["P", "4c", 0.25, 0.25, 0.25]], "relaxed_in": "r²SCAN", "starting_structure": "a calculated one from the Alexandria database"}, "ground_state": {"method": "r²SCAN", "program": "dft", "energy_above_hull_meV_per_atom": 98, "band_gap_eV": 0.96, "magnetic_order": "none"}, "notes_on_the_results": {"notes": ["The gap with spin–orbit coupling is HSE06's, less the 0.05 eV that the coupling takes from the gap in r²SCAN on this structure.", "The remaining notes are on the crystal's structure and ground state.", "The crystal lies 98 meV per atom above another structure of this formula, a measured one (COD 7209300) in space group P-62m."]}, "run_times": {"this_property": ["HSE06 single point (3 atoms, 6×6×6 k-mesh): 7 s on 16 vCPUs (Intel Xeon).", "r²SCAN+SOC single point with band energies (3 atoms, 6×6×6 k-mesh, with a search for the band edges over many further k-points): 11 s on 4 vCPUs (Intel Xeon).", "Together these used 2.6 vCPU-minutes.", "Of these, the runs added for a study of the band edges with spin–orbit coupling (methods run: r²SCAN+SOC) used 44 vCPU-seconds.", "A calculation may also rest on runs that weren't added for it."]}}